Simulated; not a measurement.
{"formula": "CrAu12Zn3", "space_group": "P4/mmm", "property": "relaxed structure and formation energy", "method": {"name": "r²SCAN", "program": "dft", "known_error": "On magnetic metals in our tests, it missed measured formation enthalpies by 0.08 eV per atom and volumes by 2% on average. Its competing phases and elements may have used any of our builds. Put on one zero, their energies agreed within 0.13 meV per atom in nine of ten, but about one magnetic run in fifty ended in another state."}, "notes": ["A learned potential took the relaxation's first steps, and DFT finished it. No distortion of lower symmetry was looked for, except any that an order of spins or orbitals brings, so the crystal may be unstable against one.", "The values with spin–orbit coupling rest on a further run, with no atom moved and the spins started along c. All the others leave it out.", "The hull is built from a list of measured and predicted phases of these elements, in the same method. Most of those were relaxed by a learned potential and then loosely by DFT, which in a few left the potential's cell as it was.", "In our tests the cohesive energies of 22 transition metals missed by 0.4 eV per atom on average, and a compound carries its elements' errors in proportion.", "The states at the Fermi level are averaged over about 0.1 eV.", "A label such as Au1 counts that element's sites, in the structure's order.", "The formation energy is relative to antiferromagnetic bcc Cr, fcc Au and hcp Zn.", "Our list of phases has no other structure of this formula, so none was compared.", "r²SCAN puts the magnetic metals Cr, Fe and Co too low in energy beside many of their compounds, so one that has been made can seem unstable, most of all where that element is among its competing phases. In our tests, the formation energies of CoSb, Co₂P, Zr₂Co, HfCo₂, FeGe, FeSi and Cr₃Si lay about 0.1 to 0.2 eV per atom above measured ones, but those of Pt's alloys with Cr or Fe (CrPt₃, FePt, FePt₃ and Fe₃Pt) lay about as far below.", "r²SCAN can give a metal moments that are too large, or that the real one lacks, and can choose the wrong order."], "caution": "Some of these results are doubtful; see the notes after them.", "values": {"formation_energy_eV_per_atom": -0.104, "energy_above_hull_meV_per_atom": 31, "cohesive_energy_eV_per_atom": 3.16, "band_gap_eV": 0.0, "states_at_fermi_level_per_eV_per_atom": 0.32, "unenhanced_sommerfeld_coefficient_mJ_per_K2_per_mol_of_atoms": 0.74, "density_g_per_cm3": 16.17, "volume_Å3_per_atom": 16.76, "magnetic_order": "ferromagnetic", "kind_of_order_is_decided_in_this_method": false, "net_moment_μB_per_formula_unit": 4.53, "formation_energy_with_spin_orbit_eV_per_atom": -0.113, "band_gap_with_spin_orbit_eV": 0.0, "states_at_fermi_level_with_spin_orbit_per_eV_per_atom": 0.34, "dimensions_of_bonding": 3, "is_polar": false, "nearest_neighbours_Å": {"Au–Au": 2.86, "Au–Zn": 2.86, "Cr–Au": 2.87}, "neighbours": {"Cr": "12 Au (4 at 2.87 and 8 at 2.89 Å) [cuboctahedron]", "Au1": "4 Cr at 2.87 Å and 8 Au at 2.89 Å [cuboctahedron]", "Au2, Au3 and Au5": "8 Au at 2.86 to 2.87 Å and 4 Zn at 2.87 to 2.88 Å [cuboctahedron]", "Au4": "2 Zn at 2.86 Å, 8 Au (6 at 2.87 and 2 at 2.89 Å) and 2 Cr at 2.89 Å [cuboctahedron]", "Zn1 and Zn2": "12 Au at 2.86 to 2.88 Å [cuboctahedron]"}, "lowest_mixture_of_other_formulas": [{"formula": "Au3Zn", "space_group": "Cmce", "share_of_atoms": 0.75, "formation_energy_eV_per_atom": -0.149, "structure_is_from": "the Materials Project"}, {"formula": "CrAu4", "space_group": "I4/m", "share_of_atoms": 0.208, "formation_energy_eV_per_atom": -0.08, "structure_is_from": "the Materials Project"}, {"formula": "CrAu", "space_group": "P4/mmm", "share_of_atoms": 0.042, "formation_energy_eV_per_atom": -0.147, "structure_is_by_analogy": true}], "energy_above_that_mixture_meV_per_atom": 31}, "structure": {"cell": {"a": 4.06, "c": 16.272}, "sites": [["Cr", "1a", 0, 0, 0], ["Au", "1c", 0.5, 0.5, 0], ["Au", "1d", 0.5, 0.5, 0.5], ["Au", "2h", 0.5, 0.5, 0.2515], ["Au", "4i", 0, 0.5, 0.1266], ["Au", "4i", 0, 0.5, 0.3756], ["Zn", "1b", 0, 0, 0.5], ["Zn", "2g", 0, 0, 0.25]], "relaxed_in": "r²SCAN", "before_relaxation": {"source": "a calculated one from the Alexandria database", "space_group": "P4/mmm", "cell": {"a": 4.113, "c": 16.36}, "sites": [["Cr", "1a", 0, 0, 0], ["Au", "1c", 0.5, 0.5, 0], ["Au", "1d", 0.5, 0.5, 0.5], ["Au", "2h", 0.5, 0.5, 0.2506], ["Au", "4i", 0, 0.5, 0.1255], ["Au", "4i", 0, 0.5, 0.3752], ["Zn", "1b", 0, 0, 0.5], ["Zn", "2g", 0, 0, 0.2497]]}}, "notes_on_the_results": {"notes": ["The magnetic order is undecided, since the lowest states are too close to rank with confidence."]}, "run_times": {"relaxation_and_ground_state": ["The learned potential PET-OMat, first guess at the structure, which DFT may not use (16 atoms): 8 s on 4 vCPUs (AMD EPYC).", "r²SCAN single point, 2 runs (16 atoms, spin-polarised): 23 s (32 k-points) and 31 s (144 k-points, light settings) on 4 vCPUs (Intel Xeon).", "r²SCAN single point, 10 runs (spin-polarised): from 17 s (32 atoms, 72 k-points, light settings) to 3.0 min (64 atoms, 64 k-points, light settings) on 16 vCPUs (Intel Xeon), summing to 11 min.", "r²SCAN relaxation, 4 runs (spin-polarised): from 45 s (16 atoms, 243 k-points, 6 steps) to 4.4 min (32 atoms, 512 k-points, 5 steps) on 16 vCPUs (Intel Xeon), summing to 8.1 min.", "r²SCAN single point with band energies (16 atoms, 1,024 k-points, bands at 103 k-points, spin-polarised): 72 s on 16 vCPUs (Intel Xeon).", "r²SCAN single point with density of states (16 atoms, 98 k-points, 784-point k-mesh for the density of states, spin-polarised): 29 s on 16 vCPUs (Intel Xeon).", "r²SCAN+SOC single point with density of states (16 atoms, 98 k-points, 784-point k-mesh for the density of states): 2.0 min on 16 vCPUs (Intel Xeon).", "Together these used 6.0 vCPU-hours."]}}